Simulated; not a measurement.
{"formula": "Nb2CrB2", "space_group": "P4/mbm", "property": "phonon-limited electrical resistivity", "method": {"name": "An attempt at harmonic phonons and their coupling to the electrons by linear response in r²SCAN, without spin–orbit coupling, and then at the Boltzmann equation, whose result our own script scales to the converged plasma energy", "program": "dft", "known_error": "In our tests it gave 0.35 to 1.6 times the measured resistivities of 37 compounds, and typically 0.85 times."}, "notes": ["The DFT code relaxed the crystal again in r²SCAN, where its volume is the same. Linear response gave its harmonic phonons and their coupling to the electrons, on a mesh that stands for a supercell 12 Å wide. The electrons' smearing of 0.4 eV, with which the phonons were calculated, can hide a weak charge-density wave. For the sums over the Fermi surface, the phonons and their coupling were interpolated onto a much denser mesh.", "The remaining notes are on the crystal's structure and ground state.", "r²SCAN puts the magnetic metals Cr, Fe and Co too low in energy beside many of their compounds, so one that has been made can seem unstable, most of all where that element is among its competing phases."], "caution": "Some of these results are doubtful; see the notes after them.", "structure": {"cell": {"a": 5.936, "c": 3.24}, "sites": [["Nb", "4g", 0.181, 0.681, 0], ["Cr", "2b", 0, 0, 0.5], ["B", "4h", 0.39, 0.89, 0.5]], "relaxed_in": "r²SCAN", "starting_structure": "a calculated one from the Materials Project"}, "values": {"resistivity_300K_microohm_cm": null}, "ground_state": {"method": "r²SCAN", "program": "dft", "energy_above_hull_meV_per_atom": 23, "magnetic_order": "ferromagnetic", "kind_of_order_is_decided_in_this_method": false}, "notes_on_the_results": {"notes": ["No value is given. The ground state has moments, which a run in PBEsol didn't keep, and this calculation is of the crystal without them.", "The run's numbers follow all the same. They may be far off.", "By the Boltzmann equation, phonons give a perfect crystal 33.3 μΩ cm at 300 K, as the inverse of its mean conductivity. It is 38.4 in the plane of a and b, and 26.3 along c.", "Carriers, in r²SCAN: a plasma energy of 2.56 eV, 0.35 states per eV per atom at the Fermi level, and a root mean square speed of 0.29 × 10⁶ m/s. The plasma energy is a root mean square over directions. It is 2.36 in the plane of a and b, and 2.92 along c. The density of states is averaged over much less than 0.1 eV, and a mean over that range differs from it.", "Scattering: λ = 0.22, and λ_tr = 0.24 with each collision counted by how much it turns the current. Half of λ_tr comes from phonons under 32.5 meV. The lifetime, by Drude's formula, is 22.4 fs.", "In μΩ cm, the resistivity is 1207 λ_tr over the square of the plasma energy in eV, times 0.84 for how fully 300 K excites the phonons, and times 0.91 for the rest: the current favours the states that scatter least, and the bands change within kT of the Fermi level. With only the temperature and the phonons' excitation changed, as in Ziman's formula, it rises by 0.441% per K at 300 K, and falls to 2.23 μΩ cm at 77 K, where that formula errs high. Half of the resistivity at 77 K comes from phonons under 25.6 meV.", "The mean free path, weighted by the current, is 9.07 nm. A square wire 8 nm wide along c, the best of three directions at right angles, would have 39.9 μΩ cm, if its walls scatter every electron diffusely. Wires in other directions may differ: in our two tests on cubic metals, they gave up to 7% more in NiAl, and about twice as much in ReO₃.", "By Drude's formula, the resistivity is scaled from the plasma energy on the Fermi surface's mesh to the converged one. The mean free path isn't scaled, and its change with the mesh isn't given. With an eighth of the points on the mesh for the Fermi surface, the resistivity comes out within 1%, and the wire's differs by under 1%. The full mesh's density of states is within 3% of the converged one. The phonons' own mesh wasn't refined. At q = (0, 0, 0.5), q = (0.5, 0, 0) and q = (0.5, 0.5, 0.5) in the reciprocal axes of the cell that is given, where a distortion would double the primitive cell, the phonons are merely interpolated, so an instability there could be missed.", "The remaining notes are on the crystal's structure and ground state.", "The magnetic order is undecided, since the lowest states are too close to rank with confidence. DFT often gives a metal weak moments that the real one lacks, so this one's may not be real."]}, "run_times": {"this_property": ["r²SCAN single point, 2 runs (10 atoms): 5 s (72 k-points) and 10 s (720 k-points) on 4 vCPUs (AMD EPYC).", "r²SCAN relaxation (10 atoms, 350 k-points, 4 steps): 9 s on 4 vCPUs (AMD EPYC).", "r²SCAN DFPT electron–phonon coupling with its ground state, Boltzmann resistivity and Eliashberg equations (10 atoms, 324 k-points, 12-point q-mesh, 6,144-point fine k- and q-mesh): 2.0 h on 60 vCPUs (Intel Xeon).", "Together these used 122 vCPU-hours."]}}